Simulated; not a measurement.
{"series": "Core levels after adsorption of HfCp(NMe2)3 on the metals, nitrides and oxides that meet in selective deposition", "what_changes": "the surface", "about": "These values are gathered from the members' own records, and the series may have further members that aren't given here. A pair of members is compared in the methods that have both. The methods disagree on it if two put it in opposite orders, each by more than any stated margin, and it's otherwise too close to tell if one is within that margin. Signs are counted likewise. A percentage is null where the mean size is within the margin. Agreement between methods doesn't show that they're right.", "quantities": [{"quantity": "Hf 4f7/2 binding energy from the Fermi level, in eV", "methods_and_checks": ["Plane-wave PAW DFT in VASP 6.6.1, as the difference of total energies with and without a core hole, corrected on a surface for the hole's periodic images. Each functional takes the same structure, which r²SCAN+rVV10 in our DFT code relaxed, mostly from a learned potential's proposal. Each element's binding energies are tied to one measured line, so the functionals' agreement on their size shows little, and it's their changes between members that test them. The runs have a frozen core, and on our test molecules r²SCAN's 2p shifts of Al, Si, P and S were on average 6 to 7% larger than all-electron PySCF's, by up to 0.6 eV, and some metals' were off by as large a share or more. A small shift whose initial- and final-state parts nearly cancel can be off by a larger one. A member with unlike atoms of an element gives the sort that its note names. Unless the quantity names an element, that atom can be of another element from one member to the next, as the one that binds comes first. Outside metals each face has its own zero, its vacuum level, so a change of binding energy between faces includes that of their potentials, and spectra wouldn't show it as it stands. Members can differ in their site and coverage, and their own records have the known errors."], "members": [{"member": "bare Cu(111)", "note": "4f7/2 of Hf in HfCp(NMe2)3, bonded to 3 N and 5 C; its sort is unchecked against measurements", "r²SCAN": 16.2, "RPBE": 16.05, "PBEsol": 15.89}, {"member": "bare Ru(0001)", "note": "4f7/2 of Hf in HfCp(NMe2)3, bonded to H, 3 N and C, and to 2 Ru of the surface; its own record has a doubt; its sort is unchecked against measurements", "r²SCAN": 15.18, "RPBE": 15.06, "PBEsol": 14.94}, {"member": "Ru(0001), with a quarter layer of O in hcp hollows (2×2)", "note": "4f7/2 of Hf in HfCp(NMe2)3, bonded to 3 N and 5 C, and to O of the surface; its sort is unchecked against measurements", "r²SCAN": 15.74, "RPBE": 15.58, "PBEsol": 15.42}, {"member": "bare Mo(110)", "note": "4f7/2 of Hf in HfCp(NMe2)3, bonded to 3 N and C, and to 3 Mo of the surface; its own record has a doubt; its sort is unchecked against measurements", "r²SCAN": 15.09, "RPBE": 15.0, "PBEsol": 14.89}, {"member": "Mo(110), with half a layer of O in threefold hollows (2×1)", "note": "4f7/2 of Hf in HfCp(NMe2)3, bonded to 3 N and 5 C, and to 2 O of the surface; its sort is unchecked against measurements", "r²SCAN": 16.37, "RPBE": 16.21, "PBEsol": 16.05}, {"member": "bare W(110)", "note": "4f7/2 of Hf in HfCp(NMe2)3, bonded to 3 N and C, and to 3 W of the surface; its own record has a doubt; its sort is unchecked against measurements", "r²SCAN": 14.99, "RPBE": 14.91, "PBEsol": 14.81}, {"member": "bare TiN(100)", "note": "4f7/2 of Hf in HfCp(NMe2)3, bonded to 3 N and 5 C, and to N of the surface; its sort is unchecked against measurements", "r²SCAN": 16.46, "RPBE": 16.3, "PBEsol": 16.19}], "agreement": {"margin": 0.1, "all methods": {"on_each_member's_sign": {"agree": 7, "disagree": 0}, "on_each_pair's_order": {"agree": 18, "disagree": 0, "too_close_to_tell": 3}}, "RPBE against r²SCAN": {"on_each_member's_sign": {"agree": 7, "disagree": 0}, "on_each_pair's_order": {"agree": 18, "disagree": 0, "too_close_to_tell": 3}, "mean_difference": -0.131, "mean_absolute_difference_as_percent_of_the_mean_size": 0.8, "mean_absolute_difference_in_changes_between_members_as_percent_of_their_mean_size": 5.3}, "PBEsol against r²SCAN": {"on_each_member's_sign": {"agree": 7, "disagree": 0}, "on_each_pair's_order": {"agree": 18, "disagree": 0, "too_close_to_tell": 3}, "mean_difference": -0.263, "mean_absolute_difference_as_percent_of_the_mean_size": 1.7, "mean_absolute_difference_in_changes_between_members_as_percent_of_their_mean_size": 9.1}}}, {"quantity": "shift from free HfCp(NMe2)3's Hf bonded to 3 N and 5 C, in eV", "methods_and_checks": ["Plane-wave PAW DFT in VASP 6.6.1, as the difference of total energies with and without a core hole, corrected on a surface for the hole's periodic images. Each functional takes the same structure, which r²SCAN+rVV10 in our DFT code relaxed, mostly from a learned potential's proposal. Each element's binding energies are tied to one measured line, so the functionals' agreement on their size shows little, and it's their changes between members that test them. The runs have a frozen core, and on our test molecules r²SCAN's 2p shifts of Al, Si, P and S were on average 6 to 7% larger than all-electron PySCF's, by up to 0.6 eV, and some metals' were off by as large a share or more. A small shift whose initial- and final-state parts nearly cancel can be off by a larger one. A member with unlike atoms of an element gives the sort that its note names. Unless the quantity names an element, that atom can be of another element from one member to the next, as the one that binds comes first. Outside metals each face has its own zero, its vacuum level, so a change of binding energy between faces includes that of their potentials, and spectra wouldn't show it as it stands. Members can differ in their site and coverage, and their own records have the known errors."], "members": [{"member": "bare Cu(111)", "note": "4f7/2 of Hf in HfCp(NMe2)3, bonded to 3 N and 5 C; counted from free HfCp(NMe2)3's Hf bonded to 3 N and 5 C; its sort is unchecked against measurements", "r²SCAN": 0.61, "RPBE": 0.43, "PBEsol": 0.64}, {"member": "bare Ru(0001)", "note": "4f7/2 of Hf in HfCp(NMe2)3, bonded to H, 3 N and C, and to 2 Ru of the surface; counted from free HfCp(NMe2)3's Hf bonded to 3 N and 5 C; its own record has a doubt; its sort is unchecked against measurements", "r²SCAN": -0.22, "RPBE": -0.31, "PBEsol": -0.05}, {"member": "Ru(0001), with a quarter layer of O in hcp hollows (2×2)", "note": "4f7/2 of Hf in HfCp(NMe2)3, bonded to 3 N and 5 C, and to O of the surface; counted from free HfCp(NMe2)3's Hf bonded to 3 N and 5 C; its sort is unchecked against measurements", "r²SCAN": 0.5, "RPBE": 0.36, "PBEsol": 0.55}, {"member": "bare Mo(110)", "note": "4f7/2 of Hf in HfCp(NMe2)3, bonded to 3 N and C, and to 3 Mo of the surface; counted from free HfCp(NMe2)3's Hf bonded to 3 N and 5 C; its own record has a doubt; its sort is unchecked against measurements", "r²SCAN": -0.72, "RPBE": -0.79, "PBEsol": -0.54}, {"member": "Mo(110), with half a layer of O in threefold hollows (2×1)", "note": "4f7/2 of Hf in HfCp(NMe2)3, bonded to 3 N and 5 C, and to 2 O of the surface; counted from free HfCp(NMe2)3's Hf bonded to 3 N and 5 C; its sort is unchecked against measurements", "r²SCAN": 1.02, "RPBE": 0.88, "PBEsol": 1.04}, {"member": "bare W(110)", "note": "4f7/2 of Hf in HfCp(NMe2)3, bonded to 3 N and C, and to 3 W of the surface; counted from free HfCp(NMe2)3's Hf bonded to 3 N and 5 C; its own record has a doubt; its sort is unchecked against measurements", "r²SCAN": -0.54, "RPBE": -0.64, "PBEsol": -0.44}, {"member": "bare TiN(100)", "note": "4f7/2 of Hf in HfCp(NMe2)3, bonded to 3 N and 5 C, and to N of the surface; counted from free HfCp(NMe2)3's Hf bonded to 3 N and 5 C; its sort is unchecked against measurements", "r²SCAN": -1.28, "RPBE": -1.31, "PBEsol": -1.08}, {"member": "β-Si₃N₄(0001) with 6.0 NH₂ and 6.0 NH per nm²", "note": "4f7/2 of Hf in HfCp(NMe2)3 (which has no bond to the surface), bonded to 3 N and 5 C; counted from free HfCp(NMe2)3's Hf bonded to 3 N and 5 C; its sort is unchecked against measurements", "r²SCAN": -0.5, "HSE06": -0.48, "PBEsol": -0.54}, {"member": "hydroxylated monoclinic HfO₂(-111), with 2.3 terminal OH and 2.3 bridging OH per nm²", "note": "4f7/2 of Hf in HfCp(NMe2)3, bonded to 3 N and 5 C; counted from free HfCp(NMe2)3's Hf bonded to 3 N and 5 C; its own record has a doubt; its sort is unchecked against measurements", "r²SCAN": 0.78, "HSE06": 0.8, "PBEsol": 0.73}, {"member": "amorphous SiO₂ with 4.1 OH per nm²", "note": "4f7/2 of Hf in HfCp(NMe2)3 (which has no bond to the surface), bonded to 3 N and 5 C; counted from free HfCp(NMe2)3's Hf bonded to 3 N and 5 C; its sort is unchecked against measurements", "r²SCAN": 0.89, "HSE06": 0.9, "PBEsol": 0.86}, {"member": "α-cristobalite SiO₂(101) with 4.9 single silanols per nm²", "note": "4f7/2 of Hf in HfCp(NMe2)3 (which has no bond to the surface), bonded to 3 N and 5 C; counted from free HfCp(NMe2)3's Hf bonded to 3 N and 5 C; its sort is unchecked against measurements", "r²SCAN": 0.77, "HSE06": 0.76, "PBEsol": 0.75}, {"member": "amorphous SiO₂ with 4.1 Si–CH₃ per nm²", "note": "4f7/2 of Hf in HfCp(NMe2)3 (which has no bond to the surface), bonded to 3 N and 5 C; counted from free HfCp(NMe2)3's Hf bonded to 3 N and 5 C; its sort is unchecked against measurements", "r²SCAN": -0.63, "HSE06": -0.62, "PBEsol": -0.67}, {"member": "α-cristobalite SiO₂(101) with 2.4 OSiMe₃ and 2.4 OH per nm²", "note": "4f7/2 of Hf in HfCp(NMe2)3 (which has no bond to the surface), bonded to 3 N and 5 C; counted from free HfCp(NMe2)3's Hf bonded to 3 N and 5 C; its sort is unchecked against measurements", "r²SCAN": -0.7, "HSE06": -0.71, "PBEsol": -0.74}], "agreement": {"margin": 0.1, "all methods": {"on_each_member's_sign": {"agree": 12, "disagree": 0, "too_close_to_tell": 1}, "on_each_pair's_order": {"agree": 67, "disagree": 0, "too_close_to_tell": 11}}, "PBEsol against r²SCAN": {"on_each_member's_sign": {"agree": 12, "disagree": 0, "too_close_to_tell": 1}, "on_each_pair's_order": {"agree": 68, "disagree": 0, "too_close_to_tell": 10}, "mean_difference": 0.0408, "mean_absolute_difference_as_percent_of_the_mean_size": 10.6, "mean_absolute_difference_in_changes_between_members_as_percent_of_their_mean_size": 11.5}, "RPBE against r²SCAN": {"on_each_member's_sign": {"agree": 7, "disagree": 0}, "on_each_pair's_order": {"agree": 20, "disagree": 0, "too_close_to_tell": 1}, "mean_difference": -0.107, "mean_absolute_difference_as_percent_of_the_mean_size": 15.3, "mean_absolute_difference_in_changes_between_members_as_percent_of_their_mean_size": 6.0}, "HSE06 against r²SCAN": {"on_each_member's_sign": {"agree": 6, "disagree": 0}, "on_each_pair's_order": {"agree": 12, "disagree": 0, "too_close_to_tell": 3}, "mean_difference": 0.00667, "mean_absolute_difference_as_percent_of_the_mean_size": 1.9, "mean_absolute_difference_in_changes_between_members_as_percent_of_their_mean_size": 1.8}}}, {"quantity": "N 1s binding energy from the Fermi level, in eV", "methods_and_checks": ["Plane-wave PAW DFT in VASP 6.6.1, as the difference of total energies with and without a core hole, corrected on a surface for the hole's periodic images. Each functional takes the same structure, which r²SCAN+rVV10 in our DFT code relaxed, mostly from a learned potential's proposal. Each element's binding energies are tied to one measured line, so the functionals' agreement on their size shows little, and it's their changes between members that test them. The runs have a frozen core, and on our test molecules r²SCAN's 2p shifts of Al, Si, P and S were on average 6 to 7% larger than all-electron PySCF's, by up to 0.6 eV, and some metals' were off by as large a share or more. A small shift whose initial- and final-state parts nearly cancel can be off by a larger one. A member with unlike atoms of an element gives the sort that its note names. Unless the quantity names an element, that atom can be of another element from one member to the next, as the one that binds comes first. Outside metals each face has its own zero, its vacuum level, so a change of binding energy between faces includes that of their potentials, and spectra wouldn't show it as it stands. Members can differ in their site and coverage, and their own records have the known errors."], "members": [{"member": "bare Cu(111)", "note": "1s of N in HfCp(NMe2)3, bonded to 2 C and Hf, and to Cu of the surface; its sort is unchecked against measurements", "r²SCAN": 398.55, "RPBE": 398.58, "PBEsol": 398.68}, {"member": "bare Ru(0001)", "note": "1s of N in HfCp(NMe2)3, bonded to 2 C and Hf, and to Ru of the surface; its own record has a doubt; its sort is unchecked against measurements", "r²SCAN": 398.71, "RPBE": 398.72, "PBEsol": 398.85}, {"member": "Ru(0001), with a quarter layer of O in hcp hollows (2×2)", "note": "1s of N in HfCp(NMe2)3, bonded to 2 C and Hf, and to Ru of the surface; its sort is unchecked against measurements", "r²SCAN": 398.02, "RPBE": 398.06, "PBEsol": 398.22}, {"member": "bare Mo(110)", "note": "1s of N in HfCp(NMe2)3, bonded to 2 C and Hf, and to Mo of the surface; its own record has a doubt; its sort is unchecked against measurements", "r²SCAN": 398.49, "RPBE": 398.51, "PBEsol": 398.65}, {"member": "Mo(110), with half a layer of O in threefold hollows (2×1)", "note": "1s of N in HfCp(NMe2)3, bonded to 2 C and Hf, and to Mo of the surface; its sort is unchecked against measurements", "r²SCAN": 398.12, "RPBE": 398.16, "PBEsol": 398.31}, {"member": "bare W(110)", "note": "1s of N in HfCp(NMe2)3, bonded to 2 C and Hf, and to W of the surface; its own record has a doubt; its sort is unchecked against measurements", "r²SCAN": 398.47, "RPBE": 398.52, "PBEsol": 398.67}, {"member": "bare TiN(100)", "note": "1s of N in HfCp(NMe2)3, bonded to 2 C and Hf, and to Ti of the surface; the mean of 2 at 399.17 and 1 at 399.55 in r²SCAN; its own record has a doubt; its sort is unchecked against measurements. With a hole in every cell the work function is under 2 eV, so the species probably draws too many electrons.", "r²SCAN": 399.3, "RPBE": 399.23, "PBEsol": 399.32}], "agreement": {"margin": 0.1, "all methods": {"on_each_member's_sign": {"agree": 7, "disagree": 0}, "on_each_pair's_order": {"agree": 17, "disagree": 0, "too_close_to_tell": 4}}, "RPBE against r²SCAN": {"on_each_member's_sign": {"agree": 7, "disagree": 0}, "on_each_pair's_order": {"agree": 17, "disagree": 0, "too_close_to_tell": 4}, "mean_difference": 0.0171, "mean_absolute_difference_as_percent_of_the_mean_size": 0.0, "mean_absolute_difference_in_changes_between_members_as_percent_of_their_mean_size": 8.6}, "PBEsol against r²SCAN": {"on_each_member's_sign": {"agree": 7, "disagree": 0}, "on_each_pair's_order": {"agree": 17, "disagree": 0, "too_close_to_tell": 4}, "mean_difference": 0.149, "mean_absolute_difference_as_percent_of_the_mean_size": 0.0, "mean_absolute_difference_in_changes_between_members_as_percent_of_their_mean_size": 14.3}}}, {"quantity": "shift from free HfCp(NMe2)3's N bonded to 2 C and Hf, in eV", "methods_and_checks": ["Plane-wave PAW DFT in VASP 6.6.1, as the difference of total energies with and without a core hole, corrected on a surface for the hole's periodic images. Each functional takes the same structure, which r²SCAN+rVV10 in our DFT code relaxed, mostly from a learned potential's proposal. Each element's binding energies are tied to one measured line, so the functionals' agreement on their size shows little, and it's their changes between members that test them. The runs have a frozen core, and on our test molecules r²SCAN's 2p shifts of Al, Si, P and S were on average 6 to 7% larger than all-electron PySCF's, by up to 0.6 eV, and some metals' were off by as large a share or more. A small shift whose initial- and final-state parts nearly cancel can be off by a larger one. A member with unlike atoms of an element gives the sort that its note names. Unless the quantity names an element, that atom can be of another element from one member to the next, as the one that binds comes first. Outside metals each face has its own zero, its vacuum level, so a change of binding energy between faces includes that of their potentials, and spectra wouldn't show it as it stands. Members can differ in their site and coverage, and their own records have the known errors."], "members": [{"member": "bare Cu(111)", "note": "1s of N in HfCp(NMe2)3, bonded to 2 C and Hf, and to Cu of the surface; counted from free HfCp(NMe2)3's N bonded to 2 C and Hf (the mean of 3 such atoms, at 402.88 eV in r²SCAN, which lie from 402.71 to 402.98); its sort is unchecked against measurements", "r²SCAN": 0.52, "RPBE": 0.36, "PBEsol": 0.52}, {"member": "bare Ru(0001)", "note": "1s of N in HfCp(NMe2)3, bonded to 2 C and Hf, and to Ru of the surface; counted from free HfCp(NMe2)3's N bonded to 2 C and Hf (the mean of 3 such atoms, at 402.88 eV in r²SCAN, which lie from 402.71 to 402.98); its own record has a doubt; its sort is unchecked against measurements", "r²SCAN": 0.88, "RPBE": 0.76, "PBEsol": 0.94}, {"member": "Ru(0001), with a quarter layer of O in hcp hollows (2×2)", "note": "1s of N in HfCp(NMe2)3, bonded to 2 C and Hf, and to Ru of the surface; counted from free HfCp(NMe2)3's N bonded to 2 C and Hf (the mean of 3 such atoms, at 402.88 eV in r²SCAN, which lie from 402.71 to 402.98); its sort is unchecked against measurements", "r²SCAN": 0.35, "RPBE": 0.26, "PBEsol": 0.45}, {"member": "bare Mo(110)", "note": "1s of N in HfCp(NMe2)3, bonded to 2 C and Hf, and to Mo of the surface; counted from free HfCp(NMe2)3's N bonded to 2 C and Hf (the mean of 3 such atoms, at 402.88 eV in r²SCAN, which lie from 402.71 to 402.98); its own record has a doubt; its sort is unchecked against measurements", "RPBE": 0.13, "PBEsol": 0.31}, {"member": "Mo(110), with half a layer of O in threefold hollows (2×1)", "note": "1s of N in HfCp(NMe2)3, bonded to 2 C and Hf, and to Mo of the surface; counted from free HfCp(NMe2)3's N bonded to 2 C and Hf (the mean of 3 such atoms, at 402.88 eV in r²SCAN, which lie from 402.71 to 402.98); its sort is unchecked against measurements", "r²SCAN": 0.33, "RPBE": 0.24, "PBEsol": 0.38}, {"member": "bare W(110)", "note": "1s of N in HfCp(NMe2)3, bonded to 2 C and Hf, and to W of the surface; counted from free HfCp(NMe2)3's N bonded to 2 C and Hf (the mean of 3 such atoms, at 402.88 eV in r²SCAN, which lie from 402.71 to 402.98); its own record has a doubt; its sort is unchecked against measurements", "r²SCAN": 0.51, "RPBE": 0.38, "PBEsol": 0.5}, {"member": "bare TiN(100)", "note": "1s of N in HfCp(NMe2)3, bonded to 2 C and Hf, and to Ti of the surface; the mean of 2 at -1.00 and 1 at -0.62 in r²SCAN; counted from free HfCp(NMe2)3's N bonded to 2 C and Hf (the mean of 3 such atoms, at 402.88 eV in r²SCAN, which lie from 402.71 to 402.98); its own record has a doubt; its sort is unchecked against measurements. With a hole in every cell the work function is under 2 eV, so the species probably draws too many electrons.", "r²SCAN": -0.87, "RPBE": -0.97, "PBEsol": -0.86}, {"member": "β-Si₃N₄(0001) with 6.0 NH₂ and 6.0 NH per nm²", "note": "1s of N in HfCp(NMe2)3 (which has no bond to the surface), bonded to 2 C and Hf; counted from free HfCp(NMe2)3's N bonded to 2 C and Hf (the mean of 3 such atoms, at 402.88 eV in r²SCAN, which lie from 402.71 to 402.98); its sort is unchecked against measurements", "r²SCAN": -0.57, "HSE06": -0.53, "PBEsol": -0.61}, {"member": "hydroxylated monoclinic HfO₂(-111), with 2.3 terminal OH and 2.3 bridging OH per nm²", "note": "1s of N in HfCp(NMe2)3, bonded to 2 C and Hf, and to Hf of the surface; counted from free HfCp(NMe2)3's N bonded to 2 C and Hf (the mean of 3 such atoms, at 402.88 eV in r²SCAN, which lie from 402.71 to 402.98); its own record has a doubt; its sort is unchecked against measurements", "r²SCAN": 0.67, "HSE06": 0.75, "PBEsol": 0.59}, {"member": "amorphous SiO₂ with 4.1 OH per nm²", "note": "1s of N in HfCp(NMe2)3 (which has no bond to the surface), bonded to 2 C and Hf; counted from free HfCp(NMe2)3's N bonded to 2 C and Hf (the mean of 3 such atoms, at 402.88 eV in r²SCAN, which lie from 402.71 to 402.98); its sort is unchecked against measurements", "r²SCAN": 0.58, "HSE06": 0.62, "PBEsol": 0.52}, {"member": "α-cristobalite SiO₂(101) with 4.9 single silanols per nm²", "note": "1s of N in HfCp(NMe2)3 (which has no bond to the surface), bonded to 2 C and Hf; counted from free HfCp(NMe2)3's N bonded to 2 C and Hf (the mean of 3 such atoms, at 402.88 eV in r²SCAN, which lie from 402.71 to 402.98); its sort is unchecked against measurements", "r²SCAN": 0.74, "HSE06": 0.78, "PBEsol": 0.71}, {"member": "amorphous SiO₂ with 4.1 Si–CH₃ per nm²", "note": "1s of N in HfCp(NMe2)3 (which has no bond to the surface), bonded to 2 C and Hf; counted from free HfCp(NMe2)3's N bonded to 2 C and Hf (the mean of 3 such atoms, at 402.88 eV in r²SCAN, which lie from 402.71 to 402.98); its sort is unchecked against measurements", "r²SCAN": -0.77, "HSE06": -0.74, "PBEsol": -0.82}, {"member": "α-cristobalite SiO₂(101) with 2.4 OSiMe₃ and 2.4 OH per nm²", "note": "1s of N in HfCp(NMe2)3 (which has no bond to the surface), bonded to 2 C and Hf; counted from free HfCp(NMe2)3's N bonded to 2 C and Hf (the mean of 3 such atoms, at 402.88 eV in r²SCAN, which lie from 402.71 to 402.98); its sort is unchecked against measurements", "r²SCAN": -0.77, "HSE06": -0.74, "PBEsol": -0.8}]}, {"quantity": "C 1s binding energy from the Fermi level, in eV", "methods_and_checks": ["Plane-wave PAW DFT in VASP 6.6.1, as the difference of total energies with and without a core hole, corrected on a surface for the hole's periodic images. Each functional takes the same structure, which r²SCAN+rVV10 in our DFT code relaxed, mostly from a learned potential's proposal. Each element's binding energies are tied to one measured line, so the functionals' agreement on their size shows little, and it's their changes between members that test them. The runs have a frozen core, and on our test molecules r²SCAN's 2p shifts of Al, Si, P and S were on average 6 to 7% larger than all-electron PySCF's, by up to 0.6 eV, and some metals' were off by as large a share or more. A small shift whose initial- and final-state parts nearly cancel can be off by a larger one. A member with unlike atoms of an element gives the sort that its note names. Unless the quantity names an element, that atom can be of another element from one member to the next, as the one that binds comes first. Outside metals each face has its own zero, its vacuum level, so a change of binding energy between faces includes that of their potentials, and spectra wouldn't show it as it stands. Members can differ in their site and coverage, and their own records have the known errors."], "members": [{"member": "bare Cu(111)", "note": "1s of C in HfCp(NMe2)3, bonded to 3 H and N; its sort is unchecked against measurements", "r²SCAN": 285.63, "RPBE": 285.59, "PBEsol": 285.51}, {"member": "bare Ru(0001)", "note": "1s of C in HfCp(NMe2)3, bonded to H and 2 C, and to 2 Ru of the surface; its own record has a doubt; its sort is unchecked against measurements", "r²SCAN": 284.37, "RPBE": 284.38, "PBEsol": 284.5}, {"member": "Ru(0001), with a quarter layer of O in hcp hollows (2×2)", "note": "1s of C in HfCp(NMe2)3, bonded to 3 H and N; the mean of 4 at 285.25 and 2 at 285.03 in r²SCAN; its sort is unchecked against measurements", "r²SCAN": 285.17, "RPBE": 285.18, "PBEsol": 285.14}, {"member": "bare Mo(110)", "note": "1s of C in HfCp(NMe2)3, bonded to H and 2 C, and to 2 Mo of the surface; its own record has a doubt; its sort is unchecked against measurements", "r²SCAN": 284.11, "RPBE": 284.16, "PBEsol": 284.28}, {"member": "Mo(110), with half a layer of O in threefold hollows (2×1)", "note": "1s of C in HfCp(NMe2)3, bonded to 3 H and N; the mean of 1 at 285.11 and 5 at 285.17 in r²SCAN; its own record has a doubt; its sort is unchecked against measurements. With a hole in every cell the work function is under 2 eV, so the species probably draws too many electrons.", "r²SCAN": 285.16, "RPBE": 285.15, "PBEsol": 285.1}, {"member": "bare W(110)", "note": "1s of C in HfCp(NMe2)3, bonded to H and 2 C, and to 2 W of the surface; its own record has a doubt; its sort is unchecked against measurements", "r²SCAN": 284.16, "RPBE": 284.24, "PBEsol": 284.36}, {"member": "bare TiN(100)", "note": "1s of C in HfCp(NMe2)3, bonded to 3 H and N; its own record has a doubt; its sort is unchecked against measurements. With a hole in every cell the work function is under 2 eV, so the species probably draws too many electrons.", "r²SCAN": 286.35, "RPBE": 286.24, "PBEsol": 286.15}]}, {"quantity": "shift from free HfCp(NMe2)3's C bonded to 3 H and N, in eV", "methods_and_checks": ["Plane-wave PAW DFT in VASP 6.6.1, as the difference of total energies with and without a core hole, corrected on a surface for the hole's periodic images. Each functional takes the same structure, which r²SCAN+rVV10 in our DFT code relaxed, mostly from a learned potential's proposal. Each element's binding energies are tied to one measured line, so the functionals' agreement on their size shows little, and it's their changes between members that test them. The runs have a frozen core, and on our test molecules r²SCAN's 2p shifts of Al, Si, P and S were on average 6 to 7% larger than all-electron PySCF's, by up to 0.6 eV, and some metals' were off by as large a share or more. A small shift whose initial- and final-state parts nearly cancel can be off by a larger one. A member with unlike atoms of an element gives the sort that its note names. Unless the quantity names an element, that atom can be of another element from one member to the next, as the one that binds comes first. Outside metals each face has its own zero, its vacuum level, so a change of binding energy between faces includes that of their potentials, and spectra wouldn't show it as it stands. Members can differ in their site and coverage, and their own records have the known errors."], "members": [{"member": "bare Cu(111)", "note": "1s of C in HfCp(NMe2)3, bonded to 3 H and N; counted from free HfCp(NMe2)3's C bonded to 3 H and N; its sort is unchecked against measurements", "r²SCAN": -0.27, "RPBE": -0.47, "PBEsol": -0.3}, {"member": "bare Ru(0001)", "note": "1s of C in HfCp(NMe2)3, bonded to 3 H and N; counted from free HfCp(NMe2)3's C bonded to 3 H and N; its own record has a doubt; its sort is unchecked against measurements", "r²SCAN": 0.02, "RPBE": -0.14, "PBEsol": 0.04}, {"member": "Ru(0001), with a quarter layer of O in hcp hollows (2×2)", "note": "1s of C in HfCp(NMe2)3, bonded to 3 H and N; the mean of 4 at -0.30 and 2 at -0.51 in r²SCAN; counted from free HfCp(NMe2)3's C bonded to 3 H and N; its sort is unchecked against measurements", "r²SCAN": -0.37, "RPBE": -0.47, "PBEsol": -0.29}, {"member": "bare Mo(110)", "note": "1s of C in HfCp(NMe2)3, bonded to 3 H and N; counted from free HfCp(NMe2)3's C bonded to 3 H and N; its own record has a doubt; its sort is unchecked against measurements. With a hole in every cell the work function is under 2 eV, so the species probably draws too many electrons.", "r²SCAN": -0.04, "RPBE": -0.13, "PBEsol": 0.05}, {"member": "Mo(110), with half a layer of O in threefold hollows (2×1)", "note": "1s of C in HfCp(NMe2)3, bonded to 3 H and N; the mean of 1 at -0.55 and 5 at -0.49 in r²SCAN; counted from free HfCp(NMe2)3's C bonded to 3 H and N; its own record has a doubt; its sort is unchecked against measurements. With a hole in every cell the work function is under 2 eV, so the species probably draws too many electrons.", "r²SCAN": -0.5, "RPBE": -0.61, "PBEsol": -0.47}, {"member": "bare W(110)", "note": "1s of C in HfCp(NMe2)3, bonded to 3 H and N; counted from free HfCp(NMe2)3's C bonded to 3 H and N; its own record has a doubt; its sort is unchecked against measurements. With a hole in every cell the work function is under 2 eV, so the species probably draws too many electrons.", "r²SCAN": 0.09, "RPBE": -0.02, "PBEsol": 0.11}, {"member": "bare TiN(100)", "note": "1s of C in HfCp(NMe2)3, bonded to 3 H and N; counted from free HfCp(NMe2)3's C bonded to 3 H and N; its own record has a doubt; its sort is unchecked against measurements. With a hole in every cell the work function is under 2 eV, so the species probably draws too many electrons.", "r²SCAN": -1.69, "RPBE": -1.8, "PBEsol": -1.68}, {"member": "β-Si₃N₄(0001) with 6.0 NH₂ and 6.0 NH per nm²", "note": "1s of C in HfCp(NMe2)3 (which has no bond to the surface), bonded to 3 H and N; counted from free HfCp(NMe2)3's C bonded to 3 H and N; its sort is unchecked against measurements", "r²SCAN": -0.93, "HSE06": -0.92, "PBEsol": -0.98}, {"member": "hydroxylated monoclinic HfO₂(-111), with 2.3 terminal OH and 2.3 bridging OH per nm²", "note": "1s of C in HfCp(NMe2)3, bonded to 3 H and N; counted from free HfCp(NMe2)3's C bonded to 3 H and N; its own record has a doubt; its sort is unchecked against measurements", "r²SCAN": -0.23, "HSE06": -0.2, "PBEsol": -0.29}, {"member": "amorphous SiO₂ with 4.1 OH per nm²", "note": "1s of C in HfCp(NMe2)3 (which has no bond to the surface), bonded to 3 H and N; counted from free HfCp(NMe2)3's C bonded to 3 H and N; its sort is unchecked against measurements", "r²SCAN": 0.16, "HSE06": 0.16, "PBEsol": 0.12}, {"member": "α-cristobalite SiO₂(101) with 4.9 single silanols per nm²", "note": "1s of C in HfCp(NMe2)3 (which has no bond to the surface), bonded to 3 H and N; counted from free HfCp(NMe2)3's C bonded to 3 H and N; its sort is unchecked against measurements", "r²SCAN": 0.61, "HSE06": 0.59, "PBEsol": 0.61}, {"member": "amorphous SiO₂ with 4.1 Si–CH₃ per nm²", "note": "1s of C in HfCp(NMe2)3 (which has no bond to the surface), bonded to 3 H and N; counted from free HfCp(NMe2)3's C bonded to 3 H and N; its sort is unchecked against measurements", "r²SCAN": -0.86, "HSE06": -0.85, "PBEsol": -0.9}, {"member": "α-cristobalite SiO₂(101) with 2.4 OSiMe₃ and 2.4 OH per nm²", "note": "1s of C in HfCp(NMe2)3 (which has no bond to the surface), bonded to 3 H and N; counted from free HfCp(NMe2)3's C bonded to 3 H and N; its sort is unchecked against measurements", "r²SCAN": -0.75, "HSE06": -0.74, "PBEsol": -0.76}], "agreement": {"margin": 0.1, "all methods": {"on_each_member's_sign": {"agree": 10, "disagree": 0, "too_close_to_tell": 3}, "on_each_pair's_order": {"agree": 68, "disagree": 0, "too_close_to_tell": 10}}, "PBEsol against r²SCAN": {"on_each_member's_sign": {"agree": 10, "disagree": 0, "too_close_to_tell": 3}, "on_each_pair's_order": {"agree": 68, "disagree": 0, "too_close_to_tell": 10}, "mean_difference": 0.00154, "mean_absolute_difference_as_percent_of_the_mean_size": 7.4, "mean_absolute_difference_in_changes_between_members_as_percent_of_their_mean_size": 8.1}, "RPBE against r²SCAN": {"on_each_member's_sign": {"agree": 4, "disagree": 0, "too_close_to_tell": 3}, "on_each_pair's_order": {"agree": 18, "disagree": 0, "too_close_to_tell": 3}, "mean_difference": -0.126, "mean_absolute_difference_as_percent_of_the_mean_size": 29.5, "mean_absolute_difference_in_changes_between_members_as_percent_of_their_mean_size": 6.7}, "HSE06 against r²SCAN": {"on_each_member's_sign": {"agree": 6, "disagree": 0}, "on_each_pair's_order": {"agree": 14, "disagree": 0, "too_close_to_tell": 1}, "mean_difference": 0.00667, "mean_absolute_difference_as_percent_of_the_mean_size": 2.3, "mean_absolute_difference_in_changes_between_members_as_percent_of_their_mean_size": 2.5}}}, {"quantity": "shift from free HfCp(NMe2)3's C bonded to H, 2 C and Hf, in eV", "methods_and_checks": ["Plane-wave PAW DFT in VASP 6.6.1, as the difference of total energies with and without a core hole, corrected on a surface for the hole's periodic images. Each functional takes the same structure, which r²SCAN+rVV10 in our DFT code relaxed, mostly from a learned potential's proposal. Each element's binding energies are tied to one measured line, so the functionals' agreement on their size shows little, and it's their changes between members that test them. The runs have a frozen core, and on our test molecules r²SCAN's 2p shifts of Al, Si, P and S were on average 6 to 7% larger than all-electron PySCF's, by up to 0.6 eV, and some metals' were off by as large a share or more. A small shift whose initial- and final-state parts nearly cancel can be off by a larger one. A member with unlike atoms of an element gives the sort that its note names. Unless the quantity names an element, that atom can be of another element from one member to the next, as the one that binds comes first. Outside metals each face has its own zero, its vacuum level, so a change of binding energy between faces includes that of their potentials, and spectra wouldn't show it as it stands. Members can differ in their site and coverage, and their own records have the known errors."], "members": [{"member": "bare Cu(111)", "note": "1s of C in HfCp(NMe2)3, bonded to H, 2 C and Hf; counted from free HfCp(NMe2)3's C bonded to H, 2 C and Hf; its own record has a doubt; its sort is unchecked against measurements", "r²SCAN": 0.29, "RPBE": 0.08, "PBEsol": 0.27}, {"member": "bare Ru(0001)", "note": "1s of C in HfCp(NMe2)3, bonded to H and 2 C, and to 2 Ru of the surface; counted from free HfCp(NMe2)3's C bonded to H, 2 C and Hf; its own record has a doubt; its sort is unchecked against measurements", "r²SCAN": -0.52, "RPBE": -0.6, "PBEsol": -0.32}, {"member": "Ru(0001), with a quarter layer of O in hcp hollows (2×2)", "note": "1s of C in HfCp(NMe2)3, bonded to H, 2 C and Hf; counted from free HfCp(NMe2)3's C bonded to H, 2 C and Hf; its sort is unchecked against measurements", "r²SCAN": -0.13, "PBEsol": -0.07}, {"member": "bare Mo(110)", "note": "1s of C in HfCp(NMe2)3, bonded to H and 2 C, and to 2 Mo of the surface; counted from free HfCp(NMe2)3's C bonded to H, 2 C and Hf; its own record has a doubt; its sort is unchecked against measurements", "r²SCAN": -1.19, "RPBE": -1.22, "PBEsol": -0.96}, {"member": "Mo(110), with half a layer of O in threefold hollows (2×1)", "note": "1s of C in HfCp(NMe2)3, bonded to H, 2 C and Hf; counted from free HfCp(NMe2)3's C bonded to H, 2 C and Hf; its own record has a doubt; its sort is unchecked against measurements. With a hole in every cell the work function is under 2 eV, so the species probably draws too many electrons.", "r²SCAN": 0.19, "RPBE": 0.08, "PBEsol": 0.23}, {"member": "bare W(110)", "note": "1s of C in HfCp(NMe2)3, bonded to H and 2 C, and to 2 W of the surface; counted from free HfCp(NMe2)3's C bonded to H, 2 C and Hf; its own record has a doubt; its sort is unchecked against measurements", "r²SCAN": -0.86, "RPBE": -0.92, "PBEsol": -0.72}, {"member": "bare TiN(100)", "note": "1s of C in HfCp(NMe2)3, bonded to H, 2 C and Hf; counted from free HfCp(NMe2)3's C bonded to H, 2 C and Hf; its own record has a doubt; its sort is unchecked against measurements. With a hole in every cell the work function is under 2 eV, so the species probably draws too many electrons.", "r²SCAN": -1.67, "RPBE": -1.77, "PBEsol": -1.59}, {"member": "β-Si₃N₄(0001) with 6.0 NH₂ and 6.0 NH per nm²", "note": "1s of C in HfCp(NMe2)3 (which has no bond to the surface), bonded to H, 2 C and Hf; counted from free HfCp(NMe2)3's C bonded to H, 2 C and Hf; its sort is unchecked against measurements", "r²SCAN": -0.55, "HSE06": -0.53, "PBEsol": -0.59}, {"member": "hydroxylated monoclinic HfO₂(-111), with 2.3 terminal OH and 2.3 bridging OH per nm²", "note": "1s of C in HfCp(NMe2)3, bonded to H, 2 C and Hf; counted from free HfCp(NMe2)3's C bonded to H, 2 C and Hf; its own record has a doubt; its sort is unchecked against measurements", "r²SCAN": 0.04, "HSE06": 0.04, "PBEsol": 0.01}, {"member": "amorphous SiO₂ with 4.1 OH per nm²", "note": "1s of C in HfCp(NMe2)3 (which has no bond to the surface), bonded to H, 2 C and Hf; counted from free HfCp(NMe2)3's C bonded to H, 2 C and Hf; its sort is unchecked against measurements", "r²SCAN": 0.65, "HSE06": 0.66, "PBEsol": 0.61}, {"member": "α-cristobalite SiO₂(101) with 4.9 single silanols per nm²", "note": "1s of C in HfCp(NMe2)3 (which has no bond to the surface), bonded to H, 2 C and Hf; counted from free HfCp(NMe2)3's C bonded to H, 2 C and Hf; its sort is unchecked against measurements", "r²SCAN": 0.37, "HSE06": 0.37, "PBEsol": 0.34}, {"member": "amorphous SiO₂ with 4.1 Si–CH₃ per nm²", "note": "1s of C in HfCp(NMe2)3 (which has no bond to the surface), bonded to H, 2 C and Hf; counted from free HfCp(NMe2)3's C bonded to H, 2 C and Hf; its sort is unchecked against measurements", "r²SCAN": -0.77, "HSE06": -0.75, "PBEsol": -0.8}, {"member": "α-cristobalite SiO₂(101) with 2.4 OSiMe₃ and 2.4 OH per nm²", "note": "1s of C in HfCp(NMe2)3 (which has no bond to the surface), bonded to H, 2 C and Hf; counted from free HfCp(NMe2)3's C bonded to H, 2 C and Hf; its sort is unchecked against measurements", "r²SCAN": -0.74, "HSE06": -0.73, "PBEsol": -0.76}]}, {"quantity": "shift from the substrate's own line, of a surface atom that the species has changed, in eV", "methods_and_checks": ["Plane-wave PAW DFT in VASP 6.6.1, as the difference of total energies with and without a core hole, corrected on a surface for the hole's periodic images. Each functional takes the same structure, which r²SCAN+rVV10 in our DFT code relaxed, mostly from a learned potential's proposal. Each element's binding energies are tied to one measured line, so the functionals' agreement on their size shows little, and it's their changes between members that test them. The runs have a frozen core, and on our test molecules r²SCAN's 2p shifts of Al, Si, P and S were on average 6 to 7% larger than all-electron PySCF's, by up to 0.6 eV, and some metals' were off by as large a share or more. A small shift whose initial- and final-state parts nearly cancel can be off by a larger one. A member with unlike atoms of an element gives the sort that its note names. Unless the quantity names an element, that atom can be of another element from one member to the next, as the one that binds comes first. Outside metals each face has its own zero, its vacuum level, so a change of binding energy between faces includes that of their potentials, and spectra wouldn't show it as it stands. Members can differ in their site and coverage, and their own records have the known errors."], "members": [{"member": "bare Cu(111)", "note": "2p3/2 of surface Cu bonded to 9 Cu, and to N of the species; its sort is unchecked against measurements", "r²SCAN": -0.22, "RPBE": -0.23, "PBEsol": -0.24}, {"member": "bare Ru(0001)", "note": "3d5/2 of surface Ru bonded to 9 Ru, and to 2 C of the species; its own record has a doubt; its sort is unchecked against measurements", "r²SCAN": -0.3, "RPBE": -0.27, "PBEsol": -0.27}, {"member": "Ru(0001), with a quarter layer of O in hcp hollows (2×2)", "note": "3d5/2 of surface Ru bonded to O and 9 Ru, and to N of the species; its sort is unchecked against measurements", "r²SCAN": 0.14, "RPBE": 0.13, "PBEsol": 0.15}, {"member": "bare Mo(110)", "note": "3d5/2 of surface Mo bonded to 10 Mo, and to 2 C and Hf of the species; its own record has a doubt; its sort is unchecked against measurements", "r²SCAN": 0.16, "RPBE": 0.11, "PBEsol": 0.11}, {"member": "Mo(110), with half a layer of O in threefold hollows (2×1)", "note": "3d5/2 of surface Mo bonded to O and 10 Mo, and to N of the species; its sort is unchecked against measurements", "RPBE": 0.19, "PBEsol": 0.19}, {"member": "bare W(110)", "note": "4f7/2 of surface W bonded to 10 W, and to 2 C and Hf of the species; its own record has a doubt; its sort is unchecked against measurements", "r²SCAN": 0.21, "RPBE": 0.19, "PBEsol": 0.18}, {"member": "bare TiN(100)", "note": "2p3/2 of surface Ti bonded to 5 N, and to N of the species; its sort is unchecked against measurements", "r²SCAN": 0.18, "RPBE": 0.14, "PBEsol": 0.13}, {"member": "hydroxylated monoclinic HfO₂(-111), with 2.3 terminal OH and 2.3 bridging OH per nm²", "note": "4f7/2 of surface Hf bonded to 6 O, and to N of the species; its own record has a doubt; its sort is unchecked against measurements", "r²SCAN": 0.13, "HSE06": 0.15, "PBEsol": 0.1}]}, {"quantity": "Hf 4f7/2 binding energy from the clean face's vacuum level, in eV", "methods_and_checks": ["Plane-wave PAW DFT in VASP 6.6.1, as the difference of total energies with and without a core hole, corrected on a surface for the hole's periodic images. Each functional takes the same structure, which r²SCAN+rVV10 in our DFT code relaxed, mostly from a learned potential's proposal. Each element's binding energies are tied to one measured line, so the functionals' agreement on their size shows little, and it's their changes between members that test them. The runs have a frozen core, and on our test molecules r²SCAN's 2p shifts of Al, Si, P and S were on average 6 to 7% larger than all-electron PySCF's, by up to 0.6 eV, and some metals' were off by as large a share or more. A small shift whose initial- and final-state parts nearly cancel can be off by a larger one. A member with unlike atoms of an element gives the sort that its note names. Unless the quantity names an element, that atom can be of another element from one member to the next, as the one that binds comes first. Outside metals each face has its own zero, its vacuum level, so a change of binding energy between faces includes that of their potentials, and spectra wouldn't show it as it stands. Members can differ in their site and coverage, and their own records have the known errors."], "members": [{"member": "β-Si₃N₄(0001) with 6.0 NH₂ and 6.0 NH per nm²", "note": "4f7/2 of Hf in HfCp(NMe2)3 (which has no bond to the surface), bonded to 3 N and 5 C; its sort is unchecked against measurements", "r²SCAN": 19.94, "HSE06": 19.91, "PBEsol": 19.63}, {"member": "hydroxylated monoclinic HfO₂(-111), with 2.3 terminal OH and 2.3 bridging OH per nm²", "note": "4f7/2 of Hf in HfCp(NMe2)3, bonded to 3 N and 5 C; its own record has a doubt; its sort is unchecked against measurements", "r²SCAN": 21.22, "HSE06": 21.19, "PBEsol": 20.9}, {"member": "amorphous SiO₂ with 4.1 OH per nm²", "note": "4f7/2 of Hf in HfCp(NMe2)3 (which has no bond to the surface), bonded to 3 N and 5 C; its sort is unchecked against measurements", "r²SCAN": 21.34, "HSE06": 21.29, "PBEsol": 21.03}, {"member": "α-cristobalite SiO₂(101) with 4.9 single silanols per nm²", "note": "4f7/2 of Hf in HfCp(NMe2)3 (which has no bond to the surface), bonded to 3 N and 5 C; its sort is unchecked against measurements", "r²SCAN": 21.22, "HSE06": 21.14, "PBEsol": 20.93}, {"member": "amorphous SiO₂ with 4.1 Si–CH₃ per nm²", "note": "4f7/2 of Hf in HfCp(NMe2)3 (which has no bond to the surface), bonded to 3 N and 5 C; its sort is unchecked against measurements", "r²SCAN": 19.81, "HSE06": 19.77, "PBEsol": 19.5}, {"member": "α-cristobalite SiO₂(101) with 2.4 OSiMe₃ and 2.4 OH per nm²", "note": "4f7/2 of Hf in HfCp(NMe2)3 (which has no bond to the surface), bonded to 3 N and 5 C; its sort is unchecked against measurements", "r²SCAN": 19.74, "HSE06": 19.68, "PBEsol": 19.43}], "agreement": {"margin": 0.1, "all methods": {"on_each_member's_sign": {"agree": 6, "disagree": 0}, "on_each_pair's_order": {"agree": 11, "disagree": 0, "too_close_to_tell": 4}}, "HSE06 against r²SCAN": {"on_each_member's_sign": {"agree": 6, "disagree": 0}, "on_each_pair's_order": {"agree": 12, "disagree": 0, "too_close_to_tell": 3}, "mean_difference": -0.0483, "mean_absolute_difference_as_percent_of_the_mean_size": 0.2, "mean_absolute_difference_in_changes_between_members_as_percent_of_their_mean_size": 2.6}, "PBEsol against r²SCAN": {"on_each_member's_sign": {"agree": 6, "disagree": 0}, "on_each_pair's_order": {"agree": 12, "disagree": 0, "too_close_to_tell": 3}, "mean_difference": -0.308, "mean_absolute_difference_as_percent_of_the_mean_size": 1.5, "mean_absolute_difference_in_changes_between_members_as_percent_of_their_mean_size": 1.1}}}, {"quantity": "N 1s binding energy from the clean face's vacuum level, in eV", "methods_and_checks": ["Plane-wave PAW DFT in VASP 6.6.1, as the difference of total energies with and without a core hole, corrected on a surface for the hole's periodic images. Each functional takes the same structure, which r²SCAN+rVV10 in our DFT code relaxed, mostly from a learned potential's proposal. Each element's binding energies are tied to one measured line, so the functionals' agreement on their size shows little, and it's their changes between members that test them. The runs have a frozen core, and on our test molecules r²SCAN's 2p shifts of Al, Si, P and S were on average 6 to 7% larger than all-electron PySCF's, by up to 0.6 eV, and some metals' were off by as large a share or more. A small shift whose initial- and final-state parts nearly cancel can be off by a larger one. A member with unlike atoms of an element gives the sort that its note names. Unless the quantity names an element, that atom can be of another element from one member to the next, as the one that binds comes first. Outside metals each face has its own zero, its vacuum level, so a change of binding energy between faces includes that of their potentials, and spectra wouldn't show it as it stands. Members can differ in their site and coverage, and their own records have the known errors."], "members": [{"member": "β-Si₃N₄(0001) with 6.0 NH₂ and 6.0 NH per nm²", "note": "1s of N in HfCp(NMe2)3 (which has no bond to the surface), bonded to 2 C and Hf; its sort is unchecked against measurements", "r²SCAN": 402.31, "HSE06": 402.34, "PBEsol": 402.47}, {"member": "hydroxylated monoclinic HfO₂(-111), with 2.3 terminal OH and 2.3 bridging OH per nm²", "note": "1s of N in HfCp(NMe2)3, bonded to 2 C and Hf, and to Hf of the surface; its own record has a doubt; its sort is unchecked against measurements", "r²SCAN": 403.55, "HSE06": 403.62, "PBEsol": 403.66}, {"member": "amorphous SiO₂ with 4.1 OH per nm²", "note": "1s of N in HfCp(NMe2)3 (which has no bond to the surface), bonded to 2 C and Hf; its sort is unchecked against measurements", "r²SCAN": 403.45, "HSE06": 403.49, "PBEsol": 403.6}, {"member": "α-cristobalite SiO₂(101) with 4.9 single silanols per nm²", "note": "1s of N in HfCp(NMe2)3 (which has no bond to the surface), bonded to 2 C and Hf; its sort is unchecked against measurements", "r²SCAN": 403.62, "HSE06": 403.66, "PBEsol": 403.79}, {"member": "amorphous SiO₂ with 4.1 Si–CH₃ per nm²", "note": "1s of N in HfCp(NMe2)3 (which has no bond to the surface), bonded to 2 C and Hf; its sort is unchecked against measurements", "r²SCAN": 402.11, "HSE06": 402.14, "PBEsol": 402.26}, {"member": "α-cristobalite SiO₂(101) with 2.4 OSiMe₃ and 2.4 OH per nm²", "note": "1s of N in HfCp(NMe2)3 (which has no bond to the surface), bonded to 2 C and Hf; its sort is unchecked against measurements", "r²SCAN": 402.11, "HSE06": 402.13, "PBEsol": 402.27}], "agreement": {"margin": 0.1, "all methods": {"on_each_member's_sign": {"agree": 6, "disagree": 0}, "on_each_pair's_order": {"agree": 12, "disagree": 0, "too_close_to_tell": 3}}, "HSE06 against r²SCAN": {"on_each_member's_sign": {"agree": 6, "disagree": 0}, "on_each_pair's_order": {"agree": 12, "disagree": 0, "too_close_to_tell": 3}, "mean_difference": 0.0383, "mean_absolute_difference_as_percent_of_the_mean_size": 0.0, "mean_absolute_difference_in_changes_between_members_as_percent_of_their_mean_size": 2.2}, "PBEsol against r²SCAN": {"on_each_member's_sign": {"agree": 6, "disagree": 0}, "on_each_pair's_order": {"agree": 12, "disagree": 0, "too_close_to_tell": 3}, "mean_difference": 0.15, "mean_absolute_difference_as_percent_of_the_mean_size": 0.0, "mean_absolute_difference_in_changes_between_members_as_percent_of_their_mean_size": 2.6}}}, {"quantity": "C 1s binding energy from the clean face's vacuum level, in eV", "methods_and_checks": ["Plane-wave PAW DFT in VASP 6.6.1, as the difference of total energies with and without a core hole, corrected on a surface for the hole's periodic images. Each functional takes the same structure, which r²SCAN+rVV10 in our DFT code relaxed, mostly from a learned potential's proposal. Each element's binding energies are tied to one measured line, so the functionals' agreement on their size shows little, and it's their changes between members that test them. The runs have a frozen core, and on our test molecules r²SCAN's 2p shifts of Al, Si, P and S were on average 6 to 7% larger than all-electron PySCF's, by up to 0.6 eV, and some metals' were off by as large a share or more. A small shift whose initial- and final-state parts nearly cancel can be off by a larger one. A member with unlike atoms of an element gives the sort that its note names. Unless the quantity names an element, that atom can be of another element from one member to the next, as the one that binds comes first. Outside metals each face has its own zero, its vacuum level, so a change of binding energy between faces includes that of their potentials, and spectra wouldn't show it as it stands. Members can differ in their site and coverage, and their own records have the known errors."], "members": [{"member": "β-Si₃N₄(0001) with 6.0 NH₂ and 6.0 NH per nm²", "note": "1s of C in HfCp(NMe2)3 (which has no bond to the surface), bonded to 3 H and N; its sort is unchecked against measurements", "r²SCAN": 289.82, "HSE06": 289.84, "PBEsol": 289.75}, {"member": "hydroxylated monoclinic HfO₂(-111), with 2.3 terminal OH and 2.3 bridging OH per nm²", "note": "1s of C in HfCp(NMe2)3, bonded to 3 H and N; its own record has a doubt; its sort is unchecked against measurements", "r²SCAN": 290.53, "HSE06": 290.57, "PBEsol": 290.44}, {"member": "amorphous SiO₂ with 4.1 OH per nm²", "note": "1s of C in HfCp(NMe2)3 (which has no bond to the surface), bonded to 3 H and N; its sort is unchecked against measurements", "r²SCAN": 290.91, "HSE06": 290.92, "PBEsol": 290.85}, {"member": "α-cristobalite SiO₂(101) with 4.9 single silanols per nm²", "note": "1s of C in HfCp(NMe2)3 (which has no bond to the surface), bonded to H, 2 C and Hf; its sort is unchecked against measurements", "r²SCAN": 290.3, "HSE06": 290.4, "PBEsol": 290.33}, {"member": "amorphous SiO₂ with 4.1 Si–CH₃ per nm²", "note": "1s of C in HfCp(NMe2)3 (which has no bond to the surface), bonded to 3 H and N; its sort is unchecked against measurements", "r²SCAN": 289.89, "HSE06": 289.91, "PBEsol": 289.83}, {"member": "α-cristobalite SiO₂(101) with 2.4 OSiMe₃ and 2.4 OH per nm²", "note": "1s of C in HfCp(NMe2)3 (which has no bond to the surface), bonded to 3 H and N; its sort is unchecked against measurements", "r²SCAN": 290.01, "HSE06": 290.03, "PBEsol": 289.97}]}]}